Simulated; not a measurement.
{"step": "CH2CH* → CH2* + CH*", "face": "C54-TiSi₂(131)", "about": "Part of a network of reactions for the thermal atomic layer deposition of TiSi2 on itself. The slab was cut from the crystal at rev-vdW-DF2's lattice (a = 4.805, b = 8.267, c = 8.541 Å), and is 7.5 Å thick, with its lowest 50% of atoms held and Si and Ti outermost. In rev-vdW-DF2 its surface energy is 10% above that of the lowest face that was tried, (111), at chemical potentials midway between those of the film's equilibria with its two neighbouring solids. In rev-vdW-DF2's tests of this slab with Cl, CO and an adatom, a finer k-mesh than the energies' moved an energy of adsorption by up to 0.01 eV (0.8%), a wider cell (where the site was the same) by 0.008 eV (0.5%), and more held layers by 0.01 eV (0.7%), where the percentages are of those energies' mean size. By rev-vdW-DF2's static energies this ending would take up more Si even at the film's Si-poor limit, so a lone fragment here binds to a face that would probably be partly covered. The film is taken to be this form of the crystal, though it may grow in another, or be amorphous.", "method": "Plane-wave PAW DFT in our DFT code. rev-vdW-DF2 made the structures and vibrations, from starts that learned potentials proposed, and r²SCAN+rVV10, optB88-vdW and RPBE are single points on those structures. optB88-vdW is close kin to rev-vdW-DF2, so their agreement shows little, and RPBE has no dispersion, so it binds large fragments too weakly. A star marks what is adsorbed. Each fragment is alone in its cell on a clean face, where a film that grows is crowded and rough. Energies are electronic, with no zero-point energy unless they say so. The slab is Ti24Si48, with its lowest 36 atoms held, in a cell of 1.11 nm² by 22.5 Å, with a dipole correction. Its k-mesh is 2×2 shifted for structures and 3×3 shifted for energies, which are extrapolated from a Gaussian smearing of 0.2 eV. Each energy had a search for lower electronic states. rev-vdW-DF2's also tested for a magnet, and the other methods have spin only where it found one. Wavenumbers are with the slab held still, so by the reduced mass the stretch of a bond to one of its atoms is too low, by up to about half where that atom is much the lighter. Reactants and products are each at their lowest found, and apart, from runs that aren't among those timed here. Atoms count as bonded within 1.22 times the sum of their covalent radii plus 0.1 Å, and hollows of different stacking aren't told apart.", "search": "The learned potential PET-MAD began 18 scans and 40 guesses with the bonds half made, and refined the lowest, which it also tried at 24 other places. Another learned potential climbed from 32 copies of the lowest tops. DFT tried 4 of the lowest paths, and a lower one may exist. Moves between sites and conformers are taken to be faster than the step. One calculator jumped between all these structures, which is the likely cause of any warning on its trajectory's energy.", "known_errors": ["Against 15 barriers of small molecules on Ru, Rh, Ir and NiAl, derived from measurements (three are those of functionals that match molecular beams, one of them RPBE), the mean absolute error was 0.41 eV (46% of the mean size) in rev-vdW-DF2, 0.50 (55%) in r²SCAN+rVV10, 0.35 (39%) in optB88-vdW and 0.16 (18%) in RPBE. On average rev-vdW-DF2 put the 7 from the gas 0.56 eV (77%) too low, the 5 splittings on the surface 0.29 eV (31%) too low and the 3 recombinations 0.28 eV (22%) too high. In rev-vdW-DF2, 29 differences between them of over 0.2 eV (0.87 on average) were 58% off, and 86% had the right sign. So rev-vdW-DF2 missed our pass mark (0.2 eV and 25%, with differences under 50% off and 85% right in sign). RPBE met it. Trends between faces are barely tested. No measured case had a halogen, a precursor or a large ligand, or was on Mo or a silicide.", "A random 162 steps were searched again on PET-MAD alone, about three times as hard and from another seed. In rev-vdW-DF2 its top was over 0.1 eV lower (about 14% of a typical barrier) in 24, and that much higher in 11. Only 10 of the lower ones were converged saddles that lead to the products, and those were at most 0.5 eV lower.", "As a test of the program alone, VASP made r²SCAN+rVV10 single points on the same structures for 1099 steps of smaller fragments without spin. Its barriers differed from our DFT code's by a mean 0.004 eV (0.6% of their mean size), and by at most 0.03."], "outcome": "The top is a saddle that was converged on DFT's forces, with a negative curvature along its mode. DFT relaxations from its two sides gave the structures before and after it. Those could stop at 0.05 eV/Å, so either may be a shelf and no true minimum.", "top_above_the_reactants_eV": {"rev-vdW-DF2": 1.23, "r²SCAN+rVV10": 1.32, "optB88-vdW": 1.26, "RPBE": 1.27, "range": "0.09 eV, 7% of their mean size (0.09 eV without RPBE)"}, "reaction_energy_eV": {"rev-vdW-DF2": -0.07, "r²SCAN+rVV10": -0.23, "optB88-vdW": -0.13, "RPBE": 0.03, "range": "0.26 eV, 226% of their mean size (0.16 eV without RPBE)", "signs": "too near zero to tell"}, "rates": {"about": "By transition-state theory, at kT/h over the highest in free energy of the top and the two sides, with no tunnelling, diffusion or count of equivalent paths. Where two fragments meet, a constant is per site, and is to be multiplied by both coverages. The adsorbate's atoms vibrate harmonically on a rigid slab, with imaginary modes and those under 50 cm⁻¹ raised to that, which understates the entropy of what is loosely bound.", "°C": [200, 300, 400], "forward": {"rev-vdW-DF2_zero_point_change_to_the_top_eV": -0.07, "rev-vdW-DF2_prefactor_over_the_top_at_300_°C_per_s": "7.9e+12", "log10_rate_constant_per_s": {"rev-vdW-DF2": [0.4, 2.6, 4.2], "r²SCAN+rVV10": [-0.5, 1.9, 3.6], "optB88-vdW": [0.2, 2.4, 4.0], "RPBE": [0.0, 2.3, 3.9], "range": [0.9, 0.7, 0.6], "range_without_RPBE": [0.9, 0.7, 0.6]}}, "backward": {"rev-vdW-DF2_zero_point_change_to_the_top_eV": 0.01, "rev-vdW-DF2_prefactor_over_the_top_at_300_°C_per_s": "7.9e+12", "log10_rate_constant_per_s": {"rev-vdW-DF2": [-1.1, 1.4, 3.1], "r²SCAN+rVV10": [-3.7, -0.8, 1.3], "optB88-vdW": [-2.0, 0.6, 2.5], "RPBE": [-0.5, 1.9, 3.5], "range": [3.2, 2.7, 2.2], "range_without_RPBE": [2.6, 2.2, 1.8]}}}, "in_rev-vdW-DF2": {"apart": {"CH2CH*": "C to 1 Si and 2 Ti; H to 1 Ti; C to 1 Ti", "CH2*": "C to 1 Si and 2 Ti; H to 1 Ti", "CH*": "C to 2 Si and 2 Ti"}, "along_the_path": {"before": {"eV_against_the_top_on_the_structures_mesh": -0.72, "parting_C1–C3_Å": 1.4, "bonded": "C to 1 Si and 1 Ti; C to 1 Ti"}, "top": {"eV_against_the_top_on_the_structures_mesh": 0.0, "parting_C1–C3_Å": 2.02, "bonded": "C to 2 Si and 1 Ti; C to 1 Si and 1 Ti"}, "after": {"eV_against_the_top_on_the_structures_mesh": -0.99, "parting_C1–C3_Å": 3.11, "bonded": "C to 2 Si and 1 Ti; C to 1 Si and 2 Ti"}}, "at_the_top": {"bonds_to_the_slab_Å": {"C1–Si(s)": [1.98, 1.99], "C1–Ti(s)": [2.13], "C3–Si(s)": [2.03], "C3–Ti(s)": [2.2]}, "own_bonds_Å": {"C1–H2": 1.09, "C3–H4": 1.11, "C3–H5": 1.1}, "bader_charge_e": -2.0, "bader_charges_e": {"C1": -1.34, "H2": 0.07, "C3": -0.76, "H4": -0.03, "H5": 0.06}, "work_function_eV": {"clean": 4.38, "with_it": 4.03}, "d_band_centre_of_the_bonded_atoms_when_clean_eV": 1.23, "largest_move_of_a_slab_atom_Å": 0.2, "wavenumbers_cm-1": "427i 164 263 450 481 551 598 748 819 869 935 1340 2797 2992 3041", "structure_Å": "C1 0.00 0.00 1.10; H2 -0.08 -0.08 2.19; C3 0.84 1.83 1.24; H4 0.03 2.39 1.76; H5 1.58 1.55 2.01; Ti(s) 0.39 1.00 -0.75; Si(s) 0.97 -1.43 0.14; Si(s) -1.71 -0.25 0.11; Si(s) 1.92 2.90 -0.10"}}, "run_times": ["a search for a fragment's poses with the learned potential PET-MAD (77 atoms): 159 s on 16 vCPUs (AMD EPYC).", "a search for a step's saddles with the learned potential PET-MAD (77 atoms): 377 s on 16 vCPUs (Intel Xeon).", "rev-vdW-DF2 search for a saddle and its ends in our DFT code, with the learned potential PET-MAD choosing the steps, 2 runs (77 atoms): 507 to 1,127 s each on 16 vCPUs (AMD EPYC).", "rev-vdW-DF2 relaxation of a slab in our DFT code (72 atoms): 31 s on 16 vCPUs (AMD EPYC).", "rev-vdW-DF2 single point on a slab in our DFT code, with a search for lower electronic states, 3 runs (72 to 77 atoms): 17 to 368 s each on 16 vCPUs (AMD EPYC, Intel Xeon).", "r²SCAN+rVV10 single point on a slab in our DFT code, with a search for lower electronic states, 2 runs (72 to 77 atoms): 97 to 165 s each on 16 vCPUs (AMD EPYC, Intel Xeon).", "optB88-vdW single point on a slab in our DFT code, with a search for lower electronic states, 2 runs (72 to 77 atoms): 41 to 56 s each on 16 vCPUs (AMD EPYC).", "RPBE single point on a slab in our DFT code, with a search for lower electronic states, 2 runs (72 to 77 atoms): 27 to 38 s each on 16 vCPUs (AMD EPYC, Intel Xeon).", "searches for saddles and their ends with a learned potential, and not DFT (77 atoms): 16 s on one shared H100.", "rev-vdW-DF2 force constants of an adsorbate by finite differences in our DFT code (77 atoms): 459 s on 16 vCPUs (AMD EPYC)."]}